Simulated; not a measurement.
{"formula": "CrRh4CuIn2", "space_group": "P4/mmm", "property": "orbital make-up of the electronic states", "method": {"name": "r²SCAN, with Löwdin's projections of the states", "program": "our DFT code", "known_error": "In our tests on 61 crystals, our DFT code and VASP agreed within 0.05 eV on a centre and 1 point on a share nine times in ten, but another choice of orbitals often changes a share by 10 to 60% of itself, and typically moves a centre by 0.1 eV, or by 0.3 for an early metal's d and 0.7 for a metal's p."}, "notes": ["Our DFT code projects the states on free atoms' orbitals, made orthogonal by Löwdin's method, and our own script averages over energy, so counts and shares are approximate.", "A shell's centre is the mean energy of the middle 80% of its filled states, over all its element's atoms, and its marks are the means around their 10% and 90% points. Its count includes its share of the bonds, so a formally empty shell has one too.", "Energies are from the Fermi level, and states are counted down to −12 eV, or −17 for Cr 3d, In 5s and In 5p. A shell may have gaps between its marks, so its centre is a mean and needn't be a level. Weight in a distant band can pull a mark far out, and the centre too.", "Densities of states are of both spins, and are converged to about 5%, except beside narrow peaks and in dips. Those at the Fermi level are averaged over about 0.1 eV, so beside a steep edge they take in its tail.", "The rest of the states lies in shells that aren't named, such as most elements' outer s, or in no orbital, as between the atoms. Most metals' empty p shells aren't projected on, so their neighbours' counts and shares take in part of that weight.", "These states are calculated without spin–orbit coupling, which would split In 5p.", "The remaining notes are on the crystal's structure and ground state.", "r²SCAN puts the magnetic metals Cr, Fe and Co too low in energy beside many of their compounds, so one that has been made can seem unstable, most of all where that element is among its competing phases.", "r²SCAN can give a metal moments that are too large, or that the real one lacks, and can choose the wrong order."], "values": {"filled_shells": {"Cr 3d": {"electrons_per_atom": 4.8, "centre_eV": -2.08, "lower_mark_eV": -4.2, "upper_mark_eV": -0.6}, "Rh 4d": {"electrons_per_atom": 8.4, "centre_eV": -2.33, "lower_mark_eV": -4.2, "upper_mark_eV": -0.7}, "Cu 3d": {"electrons_per_atom": 9.7, "centre_eV": -2.16, "lower_mark_eV": -3.5, "upper_mark_eV": -0.8}, "In 5s": {"electrons_per_atom": 1.1, "centre_eV": -6.36, "lower_mark_eV": -8.0, "upper_mark_eV": -1.7}, "In 5p": {"electrons_per_atom": 2.1, "centre_eV": -3.56, "lower_mark_eV": -5.6, "upper_mark_eV": -1.0}}, "states_at_the_fermi_level_per_eV_per_atom": 0.53, "mean_states_per_eV_per_atom_in_ranges_from_the_fermi_level": {"−1.5 to 0 eV": 1.32, "−0.3 to 0 eV": 0.48, "0 to 0.3 eV": 0.65, "0 to 1.5 eV": 0.47}, "shares_at_the_fermi_level_percent": {"Rh 4d": 68, "Cr 3d": 19, "Cu 3d": 5, "In 5p": 4, "In 5s": 1, "the rest": 3}, "states_at_the_fermi_level_per_eV_per_atom_of_its_element": {"Cr 3d": 0.81, "Rh 4d": 0.71, "Cu 3d": 0.22, "In 5s": 0.021, "In 5p": 0.078}}, "structure": {"cell": {"a": 4.359, "c": 6.253}, "sites": [["Cr", "1a", 0, 0, 0], ["Rh", "4i", 0, 0.5, 0.2489], ["Cu", "1d", 0.5, 0.5, 0.5], ["In", "1b", 0, 0, 0.5], ["In", "1c", 0.5, 0.5, 0]], "relaxed_in": "r²SCAN", "starting_structure": "a calculated one from the Open Quantum Materials Database"}, "ground_state": {"method": "r²SCAN", "program": "our DFT code", "energy_above_hull_meV_per_atom": 28, "magnetic_order": "antiferromagnetic"}, "notes_on_the_results": {"notes": ["Within 1.5 eV of the Fermi level the density of states, per eV and atom and averaged over about 0.1 eV, is highest (2.05) at −1.35 eV. Within 1.5 eV of the Fermi level it is lowest (0.25) at +0.70 eV."]}, "run_times": {"this_property": ["Our DFT code, r²SCAN single point with density of states (16 atoms, 192 k-points, 1,320-point k-mesh for the density of states, spin-polarised): 74 s on 16 vCPUs (AMD EPYC)."]}}